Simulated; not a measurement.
{"formula": "Na2Mn2(C2O4)3·2H2O", "space_group": "P2_1/c", "property": "altermagnetism and spin splitting", "method": {"name": "r²SCAN+U+rVV10 (U = 1.7 eV on Mn)", "program": "dft", "known_error": "Its classing of a given order agreed with a second analysis for all 137 antiferromagnets in our tests, so it is as sure as the calculated order and structure."}, "notes": ["The remaining notes are on the crystal's structure and ground state.", "In our tests on oxides of divalent Mn or Ni, the gap in r²SCAN with a U was mostly too narrow, by up to 1.8 eV.", "r²SCAN+U+rVV10 can choose the wrong magnetic order, or give one to a crystal that really has none."], "values": {"is_altermagnet": false, "largest_spin_moment_within_a_sphere_μB": 4.24, "best_other_order_less_best_altermagnet_meV_per_magnetic_atom": -3.7}, "structure": {"cell": {"a": 5.931, "b": 15.628, "c": 7.014, "beta": 99.76}, "sites": [["Na", "4e", 0.0337, 0.1809, 0.1995], ["Mn", "4e", 0.2317, 0.102, 0.7981], ["H", "4e", 0.3306, 0.0222, 0.1505], ["H", "4e", 0.4602, 0.1133, 0.1616], ["C", "4e", 0.006, 0.5378, 0.0718], ["C", "4e", 0.29, 0.6577, 0.7009], ["C", "4e", 0.4413, 0.7389, 0.7432], ["O", "4e", 0.0782, 0.6694, 0.6552], ["O", "4e", 0.0912, 0.1059, 0.491], ["O", "4e", 0.1104, 0.526, 0.241], ["O", "4e", 0.3186, 0.0818, 0.1066], ["O", "4e", 0.3505, 0.2301, 0.7699], ["O", "4e", 0.3489, 0.6941, 0.2874], ["O", "4e", 0.3939, 0.5872, 0.7158]], "relaxed_in": "r²SCAN+U+rVV10 (U = 1.7 eV on Mn)", "starting_structure": "a measured one from the Crystallography Open Database"}, "ground_state": {"method": "r²SCAN+U+rVV10", "program": "dft", "energy_above_hull_meV_per_atom": 83, "magnetic_order": "antiferromagnetic"}, "notes_on_the_results": {"notes": ["In the calculated order, spins are parallel out to 5.03 Å, and opposed in all of the Mn–Mn pairs at 5.33 Å and in all at 5.60 Å. The real crystal's pattern can be another.", "It isn't an altermagnet, since a translation takes one spin's atoms to the other's, which makes the two spins' bands the same at every k-point. Of the orders that were searched, the best altermagnet lies 3.7 meV per Mn higher. That compares the best order of each sort on the structure and k-points of the search's rougher runs, and so leaves out what each gains by relaxing."]}}